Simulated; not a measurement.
{"formula": "LiYMo3O8", "space_group": "P3m1", "property": "phonon spectrum", "method": {"name": "harmonic phonons by finite displacements in r²SCAN+U", "program": "Our DFT code for the forces and phonopy 4.13 for the dynamical matrices, with our own scripts for the force constants, their interpolation and the sums", "known_error": "In our tests of r²SCAN on magnetic insulators, mostly with a U, the highest optical frequency at Γ, without any longitudinal shift, was typically 1% from the measured one and at worst 35% (17 crystals), and the entropy, which lacks the spins' part, up to 22% too low (4). Those tests had phonopy's usual interpolation, and not this one, which hasn't been tested against measurement. It's least sure for the softest sound waves, which it can make too stiff or too soft, and so for the displacements, above all in layers, chains or molecules."}, "notes": ["The force constants are from frozen waves at 8 distinct wavevectors, on a superlattice that is at least 9 Å across.", "Its magnetic state has less symmetry than its space group, as has any distortion that comes with it, which can split modes, and where it makes two kinds of one named point, the softer is listed.", "The LO–TO splitting is from Born charges and ε∞ found by perturbation theory in our DFT code with PBEsol+U, on the crystal as relaxed in PBEsol+U, with a U of 4.38 eV on Mo, so the longitudinal modes and the highest frequency are less sure than the rest.", "The optical frequencies at Γ are without the shift of the longitudinal modes.", "On a superlattice under 10 Å across the displacements may be off by 5% or more, since it has few of the long waves on which they rest.", "The sums over the modes are given whether or not the crystal survives to each temperature, and leave out anharmonicity, thermal expansion and the spins' part.", "An instability between the calculated wavevectors could be missed, as could a weak one to a uniform strain.", "The Debye temperature is that of a Debye spectrum with the same mean frequency, and can lie far from the usual one, which rests on the sound waves.", "The remaining notes are on the crystal's structure and ground state.", "In r²SCAN+U, our DFT code puts Mo₂O₃, of which our lists have no measured sample, 0.2 eV per Mo below a mixture of Mo and MoO₂, with the metal at its fitted energy. VASP, whose U acts on other orbitals, puts it 0.1 eV above. So the energy of a reaction in which trivalent Mo changes its valence is unsure by a few tenths of an eV per Mo, which can bear on the energy above the hull.", "The gap in r²SCAN+U may be too narrow, but a U on Mo or W can also open a gap in a crystal that is really a metal.", "r²SCAN+U can choose the wrong magnetic order, or give one to a crystal that really has none."], "caution": "The crystal's structure or ground state is in some doubt; see the notes after the results.", "values": {"has_imaginary_modes": false, "highest_frequency_cm-1": 815, "optical_frequencies_at_gamma_cm-1": [103, 113, 128, 160, 162, 167, 208, 215, 230, 248, 266, 287, 302, 334, 368, 405, 407, 424, 429, 434, 443, 451, 454, 483, 489, 502, 505, 507, 514, 538, 565, 584, 603, 617, 660, 784], "highest_longitudinal_frequency_at_gamma_cm-1": 815, "frequencies_at_zone_boundary_cm-1": {"A": [63, 69, 101, 136, 142, 144, 158, 161, 186, 203, 208, 217, 239, 263, 284, 289, 339, 364, 423, 426, 429, 437, 440, 446, 448, 457, 481, 486, 488, 493, 495, 545, 559, 563, 600, 615, 618, 695, 815], "M": [67, 88, 95, 114, 132, 147, 162, 164, 170, 191, 200, 233, 258, 286, 288, 301, 339, 385, 389, 410, 417, 435, 440, 443, 450, 471, 489, 498, 507, 511, 526, 544, 553, 570, 613, 629, 651, 680, 783], "L": [69, 91, 95, 111, 128, 143, 150, 158, 170, 192, 212, 228, 232, 273, 286, 310, 334, 388, 397, 413, 428, 432, 440, 444, 449, 465, 484, 492, 504, 509, 523, 528, 553, 574, 603, 630, 641, 655, 795]}, "dispersion_cm-1": {"(ζ, 0, 0)": {"ζ = 0": [0, 0, 0, 103, 113, 128, 160, 167, 176, 209, 228, 237, 254, 267, 299, 318, 334, 368, 406, 423, 426, 430, 434, 444, 451, 483, 489, 498, 505, 507, 513, 527, 547, 583, 602, 616, 658, 681, 784], "ζ = 1/4*": [47, 52, 91, 108, 126, 140, 161, 164, 170, 200, 222, 237, 250, 267, 290, 315, 335, 377, 399, 413, 419, 434, 438, 445, 450, 484, 489, 494, 507, 510, 517, 534, 550, 569, 603, 631, 657, 686, 783], "ζ = 1/2": [74, 90, 92, 116, 135, 158, 161, 170, 179, 183, 221, 229, 243, 260, 284, 306, 344, 384, 393, 411, 415, 432, 438, 445, 449, 479, 490, 496, 507, 516, 525, 532, 553, 561, 602, 643, 655, 690, 783]}, "(ζ, ζ, 0)": {"ζ = 0": [0, 0, 0, 103, 113, 128, 161, 167, 175, 211, 219, 241, 256, 267, 302, 316, 335, 368, 405, 422, 425, 429, 436, 445, 452, 483, 489, 498, 505, 505, 514, 534, 539, 583, 603, 616, 660, 680, 784], "ζ = 1/3*": [87, 97, 103, 114, 123, 140, 173, 177, 183, 190, 208, 229, 241, 255, 283, 325, 331, 383, 388, 417, 419, 433, 445, 449, 462, 464, 489, 501, 506, 512, 521, 529, 553, 569, 611, 642, 644, 683, 782], "ζ = 1/2": [67, 88, 95, 114, 132, 147, 162, 164, 170, 191, 200, 233, 258, 286, 288, 301, 339, 385, 389, 410, 417, 435, 440, 443, 450, 471, 489, 498, 507, 511, 526, 544, 553, 570, 613, 629, 651, 680, 783]}, "(0, 0, ζ)": {"ζ = 0": [0, 0, 0, 103, 113, 128, 161, 164, 203, 212, 222, 234, 248, 269, 287, 302, 336, 368, 405, 407, 424, 430, 434, 443, 451, 454, 485, 490, 503, 507, 507, 538, 558, 565, 602, 617, 639, 674, 815], "ζ = 1/4*": [49, 50, 92, 102, 124, 132, 160, 163, 196, 208, 217, 228, 244, 266, 285, 296, 337, 367, 415, 418, 425, 433, 438, 443, 450, 454, 484, 488, 494, 498, 502, 542, 558, 563, 602, 617, 626, 687, 815], "ζ = 1/2": [63, 69, 101, 136, 142, 144, 158, 161, 186, 203, 208, 217, 239, 263, 284, 289, 339, 364, 423, 426, 429, 437, 440, 446, 448, 457, 481, 486, 488, 493, 495, 545, 559, 563, 600, 615, 618, 695, 815]}}, "density_of_states": {"bin_width_cm-1": 50, "percent_of_modes": [0, 6, 9, 9, 7, 6, 5, 4, 14, 10, 10, 4, 7, 3, 0, 2, 0]}, "mean_frequency_cm-1": 374, "mean_frequency_by_element_cm-1": {"Li": 509, "Y": 160, "Mo": 222, "O": 440}, "debye_temperature_of_the_mean_frequency_K": 717, "widest_gap_cm-1": 87, "branch_groups": [{"branches": 17, "range_cm-1": [0, 344], "kinetic_energy_percent": {"Mo": 44, "O": 35, "Y": 17}}, {"branches": 17, "range_cm-1": [364, 584], "kinetic_energy_percent": {"O": 83}}, {"branches": 4, "range_cm-1": [600, 695], "kinetic_energy_percent": {"O": 92}}, {"branches": 1, "range_cm-1": [782, 815], "kinetic_energy_percent": {"Li": 70, "O": 29}}], "zero_point_energy_meV_per_atom": 69.5, "vibrational_free_energy_meV_per_atom": {"50 K": 69, "100 K": 68, "200 K": 60, "298 K": 45, "600 K": -37, "1000 K": -200}, "vibrational_entropy_J_per_K_mol_atoms": {"50 K": 1.1, "100 K": 4.2, "200 K": 11.5, "298 K": 18.1, "600 K": 32.9, "1000 K": 45.0}, "isochoric_heat_capacity_J_per_K_mol_atoms": {"50 K": 2.6, "100 K": 6.9, "200 K": 14.4, "298 K": 18.7, "600 K": 23.0, "1000 K": 24.2}, "isochoric_specific_heat_at_298_K_J_per_g_K": 0.474, "mean_on_site_force_constant_N_per_m": {"Li": 120, "Y": 161, "Mo": 407, "O": 204}, "rms_displacement_along_one_axis_at_298_K_Å": {"Li": 0.103, "Y": 0.076, "Mo": 0.07, "O": 0.081}, "rms_displacement_along_one_axis_at_0_K_Å": {"Li": 0.076, "Y": 0.038, "Mo": 0.034, "O": 0.055}, "rms_displacement_by_axis_at_298_K_Å": {"Li": {"c": 0.079, "perpendicular to c": 0.113}, "Y": {"c": 0.072, "perpendicular to c": 0.077}, "Mo": {"c": 0.07, "perpendicular to c": 0.071}, "O": {"c": 0.083, "perpendicular to c": 0.081}}}, "structure": {"cell": {"a": 6.094, "c": 4.976}, "sites": [["Li", "1a", 0, 0, 0], ["Y", "1b", "1/3", "2/3", 0.0587], ["Mo", "3d", 0.829, 0.171, 0.563], ["O", "1a", 0, 0, 0.3525], ["O", "1c", "2/3", "1/3", 0.7939], ["O", "3d", 0.1529, 0.8471, 0.7958], ["O", "3d", 0.5035, 0.4965, 0.3552]], "relaxed_in": "r²SCAN+U (U = 2.7 eV on Mo)", "starting_structure": "a calculated one from the Materials Project"}, "ground_state": {"method": "r²SCAN+U", "program": "our DFT code", "energy_above_hull_meV_per_atom": 83, "magnetic_order": "antiferromagnetic", "kind_of_order_is_decided_in_this_method": false}, "notes_on_the_results": {"notes": ["For the interpolation, each force constant, apart from the dipoles' part, which is summed by Ewald's method, is shared among its pair's periodic images, with weights that fall as the seventh power of their distance, and the shares are then adjusted to meet Born and Huang's conditions of rotational invariance and zero stress. That leaves the modes at the superlattice's own wavevectors as they were calculated.", "The zone's boundary is listed only where a wave doubles the cell. The softest mode there has 74% of its kinetic energy on Mo and 23% on O, and moves the atoms mostly perpendicular to c.", "The forces are those of its calculated antiferromagnetic order at 0 K.", "The dispersion's lines are in the reciprocal axes of the conventional cell, and run from Γ up to the wave that doubles the primitive cell. A point with * is interpolated, which is least sure for the lowest branches, and can make a real mode imaginary, or an imaginary one real. At ζ = 0 the longitudinal modes have their shift for that direction. On a superlattice under 10 Å across, a low mode with * can be off by half or more, as one was in our test of HfVGe. The moments make some equivalent directions unlike. Each line is only one of those, and its indices don't say which.", "The remaining notes are on the crystal's structure and ground state.", "Started from a learned potential's guess instead, DFT relaxes the crystal into another form, with space group P3m1 and 11.54 Å³ per atom, which is 3 meV per atom lower.", "In its magnetic order, a distortion strains the crystal by up to 0.9% and shifts atoms by up to 0.06 Å, which is averaged out in the structure that is given.", "A U works against bonds between atoms of Mo or W, and favours moments in their place. In this crystal, atoms of Mo or W have moments, and their polyhedra share edges or faces. Not all such neighbours really bond. But if these do, their moments, their couplings and the gap may be false, and a form with shorter bonds may be more stable. An oxide may also seem much more stable than it is: of 36 with such moments, the U lowered the energy above the hull in 28, and by over 100 meV per atom in 11."]}, "run_times": {"this_property": ["Our DFT code, r²SCAN+U single point, 352 runs (spin-polarised): from 28 s (26 atoms, 96 k-points) to 1.7 min (52 atoms, 48 k-points) on 16 vCPUs (AMD EPYC), summing to 6.0 h.", "Our DFT code, PBEsol+U single point, 3 runs (26 atoms, spin-polarised): from 11 s (32 k-points) to 28 s (120 k-points) on 16 vCPUs (AMD EPYC), summing to 50 s.", "Our DFT code, PBEsol+U search for the lowest filling of the orbitals (26 atoms, 8 k-points, spin-polarised, light settings): 88 s on 4 vCPUs (AMD EPYC).", "Our DFT code, PBEsol+U relaxation (26 atoms, 32 k-points, spin-polarised, 8 steps): 32 s on 16 vCPUs (AMD EPYC).", "Our DFT code, PBEsol+U single point with band energies, 2 runs (26 atoms, 120 k-points, spin-polarised): 30 s (bands at 7 k-points) and 70 s (bands at 108 k-points) on 16 vCPUs (AMD EPYC).", "Our DFT code, PBEsol+U DFPT permittivity and Born charges with their ground state (26 atoms, 80 k-points, further k-points of its own for the field's response, spin-polarised): 2.5 min on 16 vCPUs (AMD EPYC).", "phonopy, phonon spectrum and thermal properties from given force constants (13 atoms): 8 s on 4 vCPUs (AMD EPYC).", "phonopy, phonon spectrum and thermal properties from given force constants (13 atoms): 45 s on 1 vCPU (Intel Xeon).", "phonopy, phonon density of states from given force constants (13 atoms): 17 s on 1 vCPU (Intel Xeon).", "phonopy, phonon dispersion from given force constants (13 atoms): 1 s on 1 vCPU (Intel Xeon).", "Together these used 97 vCPU-hours."]}}